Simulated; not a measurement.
{"formula": "Mg4Te3S", "space_group": "Pmn2_1", "property": "Raman spectrum", "method": {"name": "harmonic modes at Γ, from force constants by displacements in r²SCAN+rVV10, and Born charges and Raman tensors by perturbation theory in r²SCAN, with Placzek's formula for a powder's areas at 532 nm and 300 K, off resonance", "program": "The DFT code, with our own scripts for the modes, their symmetries and their areas", "known_error": "In our tests on 40 insulators, half of 110 measured Raman lines were met within 1.4%, and nine in ten within 7%; the line of largest area was the one that is measured strongest in 8 of 10 crystals (whose spectra we took from memory), and no efficiency was set against a measured one."}, "notes": ["Strongest means of largest area. Widths aren't calculated, and a narrow line may stand taller.", "Only a few kinds of bond are examined in naming a mode's motion, so it may also stretch others.", "Stability away from Γ wasn't calculated.", "The values leave out spin–orbit coupling.", "The remaining notes are on the crystal's structure and ground state.", "The gap in r²SCAN+rVV10 is typically 20 to 30% too narrow, by our tests.", "With spin–orbit coupling a gap in r²SCAN+rVV10 is usually too narrow, so it needn't be nearer the real one than the gap without."], "caution": "The crystal's structure or ground state is in some doubt; see the notes after the results.", "values": {"lines_allowed_by_symmetry": 45, "strongest_line_cm-1": 300, "strongest_line_percent_of_area": 56, "strongest_line_efficiency_1e-9_per_cm_per_sr": 160, "total_efficiency_1e-9_per_cm_per_sr": 280, "lines": [{"frequency_cm-1": 42, "symmetry": "A2", "area_percent_of_strongest": null, "kinetic_energy_and_motion": "Te 85%"}, {"frequency_cm-1": 45, "symmetry": "A1", "area_percent_of_strongest": null, "kinetic_energy_and_motion": "Te 81%, Mg 17%"}, {"frequency_cm-1": 49, "symmetry": "A2", "area_percent_of_strongest": null, "kinetic_energy_and_motion": "Te 71%, Mg 21%"}, {"frequency_cm-1": 61, "symmetry": "B1", "area_percent_of_strongest": 1, "kinetic_energy_and_motion": "Te 81%, Mg 18%"}, {"frequency_cm-1": 63, "symmetry": "A2", "area_percent_of_strongest": "<1", "kinetic_energy_and_motion": "Te 84%"}, {"frequency_cm-1": 64, "symmetry": "B2", "area_percent_of_strongest": 3, "kinetic_energy_and_motion": "Te 84%, Mg 15%"}, {"frequency_cm-1": 70, "symmetry": "A1", "area_percent_of_strongest": 1, "kinetic_energy_and_motion": "Te 75%, Mg 19%"}, {"frequency_cm-1": 71, "symmetry": "B1", "area_percent_of_strongest": 1, "kinetic_energy_and_motion": "Te 82%, Mg 15%"}, {"frequency_cm-1": 75, "symmetry": "B2", "area_percent_of_strongest": "<1", "kinetic_energy_and_motion": "Te 65%, Mg 23%"}, {"frequency_cm-1": 82, "symmetry": "A2", "area_percent_of_strongest": 2, "kinetic_energy_and_motion": "Te 86%"}, {"frequency_cm-1": 86, "symmetry": "B2", "area_percent_of_strongest": "<1", "kinetic_energy_and_motion": "Te 80%, Mg 16%"}, {"frequency_cm-1": 86, "symmetry": "B1", "area_percent_of_strongest": 5, "kinetic_energy_and_motion": "Te 80%, Mg 16%"}, {"frequency_cm-1": 88, "symmetry": "A1", "area_percent_of_strongest": "<1", "kinetic_energy_and_motion": "Te 78%, Mg 16%"}, {"frequency_cm-1": 94, "symmetry": "A1", "area_percent_of_strongest": 7, "kinetic_energy_and_motion": "Te 79%, Mg 15%"}, {"frequency_cm-1": 107, "symmetry": "B2", "area_percent_of_strongest": "<1", "kinetic_energy_and_motion": "Te 96%"}, {"frequency_cm-1": 150, "symmetry": "A2", "area_percent_of_strongest": "<1", "kinetic_energy_and_motion": "S 41%, Mg 39%, Te 19%"}, {"frequency_cm-1": 158, "symmetry": "B2", "area_percent_of_strongest": "<1", "kinetic_energy_and_motion": "S 42%, Mg 35%, Te 23%"}, {"frequency_cm-1": 160, "symmetry": "B1", "area_percent_of_strongest": "<1", "kinetic_energy_and_motion": "S 36%, Te 34%, Mg 29%"}, {"frequency_cm-1": 165, "symmetry": "A1", "area_percent_of_strongest": "<1", "kinetic_energy_and_motion": "S 38%, Te 31%, Mg 30%"}, {"frequency_cm-1": 169, "symmetry": "A1", "area_percent_of_strongest": 1, "kinetic_energy_and_motion": "S 39%, Te 31%, Mg 30%"}, {"frequency_cm-1": 174, "symmetry": "B2", "area_percent_of_strongest": "<1", "kinetic_energy_and_motion": "S 39%, Te 32%, Mg 29%"}, {"frequency_cm-1": 224, "symmetry": "B1", "area_percent_of_strongest": 2, "kinetic_energy_and_motion": "Mg 82%, Te 18%; turns Mg₄S groups"}, {"frequency_cm-1": 227, "symmetry": "A2", "area_percent_of_strongest": 1, "kinetic_energy_and_motion": "Mg 83%, Te 17%; stretches Mg–Te"}, {"frequency_cm-1": 229, "symmetry": "B2", "area_percent_of_strongest": 1, "kinetic_energy_and_motion": "Mg 83%, Te 17%; stretches Mg–Te"}, {"frequency_cm-1": 232, "symmetry": "A1", "area_percent_of_strongest": 3, "kinetic_energy_and_motion": "Mg 83%, Te 17%; stretches Mg–Te"}, {"frequency_cm-1": 232, "symmetry": "A1", "area_percent_of_strongest": 18, "kinetic_energy_and_motion": "Mg 85%, Te 15%; stretches Mg–Te"}, {"frequency_cm-1": 235, "symmetry": "A2", "area_percent_of_strongest": 4, "kinetic_energy_and_motion": "Mg 84%, Te 16%; stretches Mg–Te"}, {"frequency_cm-1": 239, "symmetry": "A1", "area_percent_of_strongest": 4, "kinetic_energy_and_motion": "Mg 85%, Te 15%; bends Mg₄S groups"}, {"frequency_cm-1": 239, "symmetry": "B2", "area_percent_of_strongest": 4, "kinetic_energy_and_motion": "Mg 85%, Te 15%; stretches Mg–Te"}, {"frequency_cm-1": 242, "symmetry": "B1", "area_percent_of_strongest": 3, "kinetic_energy_and_motion": "Mg 88%; stretches Mg–Te"}, {"frequency_cm-1": 244, "symmetry": "A2", "area_percent_of_strongest": 2, "kinetic_energy_and_motion": "Mg 86%; bends Mg₄S groups"}, {"frequency_cm-1": 245, "symmetry": "B1", "area_percent_of_strongest": 1, "kinetic_energy_and_motion": "Mg 87%; bends Mg₄S groups"}, {"frequency_cm-1": 257, "symmetry": "A1", "area_percent_of_strongest": 3, "kinetic_energy_and_motion": "Mg 99%; stretches Mg–Te"}, {"frequency_cm-1": 258, "symmetry": "B2", "area_percent_of_strongest": 1, "kinetic_energy_and_motion": "Mg 92%; bends Mg₄S groups"}, {"frequency_cm-1": 258, "symmetry": "B1", "area_percent_of_strongest": 2, "kinetic_energy_and_motion": "Mg 95%; turns Mg₄S groups"}, {"frequency_cm-1": 264, "symmetry": "A2", "area_percent_of_strongest": "<1", "kinetic_energy_and_motion": "Mg 91%; stretches Mg–Te"}, {"frequency_cm-1": 265, "symmetry": "B2", "area_percent_of_strongest": 2, "kinetic_energy_and_motion": "Mg 92%; bends Mg₄S groups"}, {"frequency_cm-1": 300, "symmetry": "A1", "area_percent_of_strongest": 100, "kinetic_energy_and_motion": "Mg 97%; stretches Mg–S symmetrically"}, {"frequency_cm-1": 307, "symmetry": "B2", "area_percent_of_strongest": "<1", "kinetic_energy_and_motion": "Mg 91%; stretches Mg–S"}, {"frequency_cm-1": 315, "symmetry": "B1", "area_percent_of_strongest": 1, "kinetic_energy_and_motion": "Mg 50%, S 49%; stretches Mg–S antisymmetrically"}, {"frequency_cm-1": 317, "symmetry": "A1", "area_percent_of_strongest": 3, "kinetic_energy_and_motion": "Mg 54%, S 46%; stretches Mg–S antisymmetrically"}, {"frequency_cm-1": 321, "symmetry": "A1", "area_percent_of_strongest": "<1", "kinetic_energy_and_motion": "Mg 51%, S 48%; stretches Mg–S antisymmetrically"}, {"frequency_cm-1": 322, "symmetry": "B2", "area_percent_of_strongest": "<1", "kinetic_energy_and_motion": "Mg 60%, S 39%; stretches Mg–S antisymmetrically"}, {"frequency_cm-1": 326, "symmetry": "B2", "area_percent_of_strongest": "<1", "kinetic_energy_and_motion": "Mg 56%, S 44%; stretches Mg–S antisymmetrically"}, {"frequency_cm-1": 326, "symmetry": "A2", "area_percent_of_strongest": "<1", "kinetic_energy_and_motion": "Mg 53%, S 47%; stretches Mg–S antisymmetrically"}], "optical_modes_by_where_symmetry_allows_them": {"Raman": "10A2", "Raman and infrared": "13A1 + 9B1 + 13B2"}, "mean_electronic_permittivity": 4.77}, "structure": {"cell": {"a": 8.837, "b": 7.648, "c": 7.172}, "sites": [["Mg", "2a", 0, 0.1335, 0], ["Mg", "2a", 0, 0.8259, 0.4546], ["Mg", "4b", 0.2308, 0.6783, 0.0009], ["Te", "2a", 0, 0.1581, 0.6114], ["Te", "4b", 0.2481, 0.3301, 0.1127], ["S", "2a", 0, 0.8285, 0.1112]], "relaxed_in": "r²SCAN+rVV10", "starting_structure": "a calculated one from the Alexandria database"}, "ground_state": {"method": "r²SCAN+rVV10", "program": "dft", "energy_above_hull_meV_per_atom": 28, "magnetic_order": "none"}, "notes_on_the_results": {"notes": ["Its lines under 50 cm⁻¹ aren't counted among the strongest, in the shares or in the efficiencies. They lie close to the laser's own line, and their areas go nearly as the inverse square of an unsure frequency. As calculated, and in percent of the strongest line above 50 cm⁻¹, those areas are 8 at 42, 2 at 45 and under 1 at 49 cm⁻¹.", "In the vibration at 300 cm⁻¹, with the largest move of an atom taken as 0.1 Å, the first-order changes of length include +0.05 to +0.11 Å for Mg–S (2.46 to 2.47 Å long) and −0.05 to −0.01 Å for Mg–Te (2.77 to 2.80 Å long, and changing most at 2.78).", "For the three strongest lines above 50 cm⁻¹, the sites with at least 15% of the kinetic energy are: Mg3 (61%) and Mg1 (23%) in the A1 line at 300 cm⁻¹; Mg3 (81%) in the A1 line at 232 cm⁻¹; Te2 (51%) and Te1 (28%) in the A1 line at 94 cm⁻¹. An element's sites are numbered in the structure's order.", "Polar modes are given at their transverse frequencies, with only the Raman area that is scattered within about 15 cm⁻¹ of those. Their longitudinal and oblique waves scatter at other frequencies, up to 357 cm⁻¹, and are left out of the lines, the total and the shares.", "The remaining notes are on the crystal's structure and ground state.", "Learned potentials relaxed some other structures of this formula and put them higher, and DFT didn't calculate them, so one may still be lower."]}, "run_times": {"this_property": ["r²SCAN+rVV10 finite-difference Γ-point phonons with their ground state (16 atoms, 24 k-points): 2.3 min on 16 vCPUs (AMD EPYC).", "r²SCAN DFPT permittivity and Born charges with their ground state (16 atoms, 24 k-points, further k-points of its own for the field's response): 40 s on 16 vCPUs (AMD EPYC).", "r²SCAN DFPT Raman tensors and χ⁽²⁾ with their ground state (16 atoms, 12 k-points, 100-point k-mesh for the density and further k-points of its own for the field's response): 5.6 min on 16 vCPUs (AMD EPYC).", "Together these used 2.3 vCPU-hours."]}}